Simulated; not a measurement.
{"formula": "Y(SeO3)F", "space_group": "P-1", "property": "spin–orbit splittings at the band edges", "method": {"name": "r²SCAN with spin–orbit coupling", "program": "dft", "known_error": "In our tests on 11 semiconductors with no atom heavier than tellurium, r²SCAN's split-off energies were typically 5% under the measured ones (in Carrier and Wei, arXiv:cond-mat/0403409), while its gaps are usually too narrow, and its spin splittings have had only one test against measurement (Sakano et al., arXiv:1205.3005)."}, "notes": ["The bands, and so the gap, were made self-consistent with spin–orbit coupling, with no atom moved.", "The crystal has an inversion, which with time reversal keeps every level twofold, so no band's spins are split.", "Coordinates of k are in the reciprocal axes of the conventional cell.", "The remaining notes are on the crystal's structure and ground state.", "The gap in r²SCAN is typically 20 to 30% too narrow, by our tests."], "caution": "The crystal's structure or ground state is in some doubt; see the notes after the results.", "values": {"r²SCAN_gap_without_the_coupling_eV": 4.67, "r²SCAN_gap_with_the_coupling_eV": 4.66, "valence_top_at": "near k = (−0.5, 0.08, 0.37)", "conduction_bottom_at": "zone-boundary point k = (0.5, −0.5, 0)", "valence_spin_splitting_meV": 0, "valence_spin_splitting_coefficient_α_eV_Å": 0, "conduction_spin_splitting_meV": 0, "conduction_spin_splitting_coefficient_α_eV_Å": 0}, "structure": {"cell": {"a": 4.366, "b": 6.53, "c": 6.958, "alpha": 92.4, "beta": 95.03, "gamma": 96.49}, "sites": [["Y", "2i", 0.0414, 0.1359, 0.2573], ["Se", "2i", 0.18, 0.3554, 0.7783], ["O", "2i", -0.0075, 0.817, 0.0713], ["O", "2i", 0.0889, 0.4867, 0.2695], ["O", "2i", 0.1167, 0.177, 0.5857], ["F", "2i", 0.4583, 0.8422, 0.7589]], "relaxed_in": "r²SCAN", "starting_structure": "a calculated one from the Open Quantum Materials Database"}, "ground_state": {"method": "r²SCAN", "program": "dft", "energy_above_hull_meV_per_atom": 10, "magnetic_order": "none"}, "notes_on_the_results": {"notes": ["Without the coupling, neither edge is a threefold level that lies clear of the other bands, so no split-off energy is given.", "The remaining notes are on the crystal's structure and ground state.", "Another structure of this formula, one from the Materials Project in space group P2_1/c, lies 7 meV per atom below the crystal."]}, "run_times": {"this_property": ["r²SCAN+SOC single point with band energies (12 atoms, 54 k-points, with a search for the band edges over many further k-points): 11 s on 16 vCPUs (AMD EPYC)."]}}